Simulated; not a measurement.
{"formula": "CsPt(SO4)2", "space_group": "P-1", "property": "magnetic ordering temperature, exchange couplings and magnons", "method": {"name": "r²SCAN fit to collinear orders' energies, with a classical Monte Carlo", "program": "The DFT code and UppASD 6.0.2", "known_error": "On insulators in our tests, it came within a quarter of the measured ordering temperature for 8 of 17, and was mostly too high."}, "notes": ["These values belong to the calculated collinear order, which may well not be the real one, and another order would have others.", "The couplings are from the energies of collinear orders, with the relaxed crystal held. 14 runs were made, in cells of up to 24 atoms. The k-meshes have 48 to 63 points.", "The model leaves out anisotropy, which can hold a collinear order against a small gain.", "The Curie–Weiss temperature is much rougher than an ordering temperature, and can have the wrong sign where couplings compete.", "A coupling's neighbours are the number of such pairs that an atom of its first site has, on average.", "With the same couplings, quantum spins S would have mean-field and Curie–Weiss temperatures (S + 1)/S times as large as these classical ones.", "The values leave out spin–orbit coupling.", "The remaining notes are on the crystal's structure and ground state.", "With spin–orbit coupling a gap in r²SCAN is usually too narrow, so it needn't be nearer the real one than the gap without.", "The magnetic orders were compared without spin–orbit coupling, which is strong on Pt, and can change which is lowest.", "r²SCAN can choose the wrong magnetic order, or give one to a crystal that really has none."], "caution": "Some of these results are doubtful; see the notes after them.", "structure": {"cell": {"a": 4.226, "b": 5.225, "c": 9.146, "alpha": 78.33, "beta": 89.81, "gamma": 76.07}, "sites": [["Cs", "1a", 0, 0, 0], ["Pt", "1g", 0, 0.5, 0.5], ["S", "2i", 0.461, 0.6189, 0.7276], ["O", "2i", 0.2121, 0.7255, 0.5934], ["O", "2i", 0.2454, 0.5805, 0.3218], ["O", "2i", 0.3317, 0.4602, 0.85], ["O", "2i", 0.4439, 0.1499, 0.2423]], "relaxed_in": "r²SCAN", "starting_structure": "a calculated one from the Open Quantum Materials Database"}, "values": {"neel_temperature_K": null, "mean_field_temperature_K": null, "curie_weiss_temperature_K": -11, "model_keeps_the_order": false, "magnon_bandwidth_meV": null, "mean_spins_with_what_they_induce_μB": {"Pt": 1.0}, "chief_couplings": [{"pair": "Pt–Pt", "distance_Å": 4.23, "neighbours": 2, "spins": "opposed", "J_meV": -1.32}, {"pair": "Pt–Pt", "distance_Å": 5.22, "neighbours": 2, "spins": "parallel", "J_meV": -0.01}, {"pair": "Pt–Pt", "distance_Å": 5.88, "neighbours": 2, "spins": "opposed", "J_meV": -0.03}, {"pair": "Pt–Pt", "distance_Å": 9.15, "neighbours": 2, "spins": "parallel", "J_meV": -0.01}]}, "ground_state": {"method": "r²SCAN", "program": "dft", "energy_above_hull_meV_per_atom": 4, "magnetic_order": "antiferromagnetic"}, "notes_on_the_results": {"notes": ["They are fitted to E = −Σ J e·e over pairs of unit vectors, so a positive J favours parallel spins. There are 4 couplings, out to 9.1 Å, which take in those of longer bonds. The fit has no separate term for 2 bonds within that reach, the shortest at 7.47 Å, so their couplings are either missing or taken in by others. The fit misses the energies by 0.00 meV per spin, where those energies span 2.7 meV per spin.", "All of one atom's couplings add up to: Pt +2.66 meV. In such a sum each counts as positive where it favours this order. In the model, parallel spins lie 2.7 meV per spin above this order, with the structure held.", "Cooled in UppASD, the model ends in another collinear order, 0.02 meV per spin below this order. That gain is 1.6% of the cooled state's energy. In that state the Pt–Pt pairs at 9.15 Å that are parallel in this order have a mean cosine of −1.00.", "In a classical Monte Carlo (UppASD) the cooled state orders at 2.1 K, against 10 K in mean field. Since that state isn't the collinear order that was calculated, neither of its temperatures is given as a value. Its couplings of over a twentieth of the strongest join the spins only into chains. The Monte Carlo's figure then rests on what little holds the order together, and on the shape of the sample that was simulated, so it isn't given as a value. Whether and where the real crystal orders would also depend on quantum fluctuations and on the anisotropy, which is left out.", "The remaining notes are on the crystal's structure and ground state.", "Without a U, the gap in r²SCAN of a compound with moments on an open d shell can be several times too narrow."]}, "run_times": {"this_property": ["r²SCAN single point, 14 runs (24 atoms, spin-polarised): from 11 s (48 k-points) to 50 s (60 k-points) on 16 vCPUs (Intel Xeon), summing to 4.2 min.", "UppASD, classical Heisenberg Monte Carlo temperature scan with the model's ground state (2 spins and 8 couplings per cell, supercells of some thousands of spins): 19 s on 16 vCPUs (Intel Xeon).", "Together these used 71 vCPU-minutes."]}}